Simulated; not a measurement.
{"formula": "MnFe6Ge6", "space_group": "Immm", "property": "relaxed structure and formation energy", "method": {"name": "r²SCAN", "program": "dft", "known_error": "On magnetic metals in our tests, it missed measured formation enthalpies by 0.08 eV per atom and volumes by 2% on average. Its competing phases and elements may have used any of our builds. Put on one zero, their energies agreed within 0.13 meV per atom in nine of ten, but about one magnetic run in fifty ended in another state."}, "notes": ["A learned potential took the relaxation's first steps, and DFT finished it. No distortion of lower symmetry was looked for, except any that an order of spins or orbitals brings, so the crystal may be unstable against one.", "The hull is built from a list of measured and predicted phases of these elements, in the same method. Most of those were relaxed by a learned potential and then loosely by DFT, which in a few left the potential's cell as it was.", "In our tests the cohesive energies of 22 transition metals missed by 0.4 eV per atom on average, and a compound carries its elements' errors in proportion.", "The states at the Fermi level are averaged over about 0.1 eV.", "A label such as Fe1 counts that element's sites, in the structure's order.", "The formation energy is relative to antiferromagnetic δ-Mn (lower in r²SCAN than its usual form), ferromagnetic bcc Fe and diamond Ge.", "Our list of phases has no other structure of this formula, so none was compared.", "r²SCAN puts the magnetic metals Cr, Fe and Co too low in energy beside many of their compounds, so one that has been made can seem unstable, most of all where that element is among its competing phases. In our tests, the formation energies of CoSb, Co₂P, Zr₂Co, HfCo₂, FeGe, FeSi and Cr₃Si lay about 0.1 to 0.2 eV per atom above measured ones, but those of Pt's alloys with Cr or Fe (CrPt₃, FePt, FePt₃ and Fe₃Pt) lay about as far below.", "r²SCAN can give a metal moments that are too large, or that the real one lacks, and can choose the wrong order."], "structure": {"cell": {"a": 5.02, "b": 8.111, "c": 8.699}, "sites": [["Mn", "2a", 0, 0, 0], ["Fe", "4h", 0, 0.246, 0.5], ["Fe", "8k", 0.25, 0.25, 0.25], ["Ge", "4g", 0, 0.3402, 0], ["Ge", "4i", 0, 0, 0.3258], ["Ge", "4j", 0.5, 0, 0.1594]], "relaxed_in": "r²SCAN", "before_relaxation": {"source": "a calculated one from the Alexandria database", "space_group": "Immm", "cell": {"a": 5.026, "b": 8.013, "c": 8.716}, "sites": [["Mn", "2a", 0, 0, 0], ["Fe", "4h", 0, 0.2457, 0.5], ["Fe", "8k", 0.25, 0.25, 0.25], ["Ge", "4g", 0, 0.3372, 0], ["Ge", "4i", 0, 0, 0.3271], ["Ge", "4j", 0.5, 0, 0.1606]]}}, "values": {"formation_energy_eV_per_atom": -0.038, "energy_above_hull_meV_per_atom": 37, "cohesive_energy_eV_per_atom": 4.23, "band_gap_eV": 0.0, "states_at_fermi_level_per_eV_per_atom": 0.4, "unenhanced_sommerfeld_coefficient_mJ_per_K2_per_mol_of_atoms": 0.94, "density_g_per_cm3": 7.74, "volume_Å3_per_atom": 13.62, "magnetic_order": "ferromagnetic", "kind_of_order_is_decided_in_this_method": true, "net_moment_μB_per_formula_unit": 17.12, "dimensions_of_bonding": 3, "is_polar": false, "nearest_neighbours_Å": {"Fe–Ge": 2.47, "Ge–Ge": 2.59, "Mn–Ge": 2.76}, "neighbours": {"Mn": "8 Ge (2 at 2.76, 2 at 2.83 and 4 at 2.87 Å) and 12 Fe (8 at 3.23 and 4 at 3.25 Å)", "Fe1": "6 Ge (2 at 2.48, 2 at 2.51 and 2 at 2.61 Å) and 4 Fe at 2.51 Å", "Fe2": "6 Ge (2 at 2.47, 2 at 2.51 and 2 at 2.62 Å), 4 Fe at 2.51 Å and 2 Mn at 3.23 Å [distorted icosahedron]", "Ge1": "1 Ge at 2.59 Å, 6 Fe (2 at 2.61 and 4 at 2.62 Å) and 1 Mn at 2.76 Å", "Ge2": "6 Fe (4 at 2.47 and 2 at 2.51 Å), 1 Mn at 2.83 Å and 2 Ge at 2.90 Å", "Ge3": "6 Fe (2 at 2.48 and 4 at 2.51 Å), 3 Ge (1 at 2.77 and 2 at 2.90 Å) and 2 Mn at 2.87 Å"}, "lowest_mixture_of_other_formulas": [{"formula": "Fe3Ge", "space_group": "Pm-3m", "share_of_atoms": 0.513, "formation_energy_eV_per_atom": -0.075, "structure_is_from": "the Materials Project"}, {"formula": "Ge", "share_of_atoms": 0.256}, {"formula": "MnFeGe", "space_group": "Pnma", "share_of_atoms": 0.231, "formation_energy_eV_per_atom": -0.157, "structure_is_by_analogy": true}], "energy_above_that_mixture_meV_per_atom": 37}, "notes_on_the_results": {"notes": ["The relaxed crystal is itself among the listed phases, one from Alexandria."]}, "run_times": {"relaxation_and_ground_state": ["The learned potential PET-OMat, first guess at the structure, which DFT may not use (13 atoms): 10 s on 4 vCPUs (AMD EPYC).", "r²SCAN single point, 2 runs (spin-polarised): 16 s (13 atoms, 72 k-points) and 44 s (26 atoms, 24 k-points) on 4 vCPUs (AMD EPYC).", "r²SCAN single point, 22 runs (spin-polarised): from 8 s (13 atoms, 256 k-points, light settings) to 60 s (26 atoms, 270 k-points) on 16 vCPUs (AMD EPYC), summing to 7.0 min.", "r²SCAN relaxation, 6 runs (spin-polarised): from 27 s (13 atoms, 256 k-points, 6 steps) to 91 s (26 atoms, 120 k-points, 6 steps) on 16 vCPUs (AMD EPYC), summing to 5.1 min.", "r²SCAN single point with band energies (13 atoms, 540 k-points, bands at 228 k-points, spin-polarised): 41 s on 16 vCPUs (AMD EPYC).", "Together these used 3.5 vCPU-hours."]}}